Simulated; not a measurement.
{"formula": "C7H6BrCl", "space_group": "Pna2_1", "property": "refractive index and optical absorption", "method": {"name": "r²SCAN+rVV10 by independent particles, moved to HSE06's gap, without excitons, local fields, phonons or spin–orbit coupling", "program": "dft", "known_error": "In our tests on three crystals of molecules or rare-gas atoms the refractive index was 6 to 9% too high, partly because their relaxed cells are denser than the measured ones."}, "notes": ["Local fields, which are strong in a molecule or a molecular ion, would lower the index most along its bonds, and can halve the birefringence.", "The onsets rest on HSE06's gap, which is too narrow in such crystals, and leave out excitons, which lower a real edge and so take back much of that error, or reverse it. In our two tests, that gap lay 0.3 and 0.4 eV above the measured edge of absorption.", "Coordinates of k are in the reciprocal axes of the conventional cell.", "The remaining notes are on the crystal's structure and ground state.", "In a crystal of molecules, the gap in r²SCAN+rVV10 was typically 35 to 45% narrower than by G₀W₀ in our tests."], "values": {"refractive_index_at_long_wavelengths": 1.8, "electronic_permittivity": 3.24, "refractive_index_at_589_nm": 1.85, "refractive_index_at_589_nm_by_polarisation": {"along a": 1.98, "along b": 1.83, "along c": 1.72}, "birefringence_at_long_wavelengths": 0.227, "birefringence_at_589_nm": 0.259, "abbe_number": 23, "onset_of_direct_absorption_at_1_per_μm_eV": 4.56, "onset_above_band_gap_eV": 0.05, "onset_of_direct_absorption_at_10_per_μm_eV": 4.62, "direct_absorption_at_589_nm_per_μm": 0, "efficiency_of_an_ideal_solar_cell_0.5_μm_thick_by_direct_absorption_percent": 0.0}, "structure": {"cell": {"a": 9.464, "b": 17.8, "c": 4.261}, "sites": [["C", "4a", 0.052, 0.1136, 0], ["C", "4a", 0.0786, 0.6336, 0.0617], ["C", "4a", 0.1238, 0.5627, 0.9713], ["C", "4a", 0.1531, 0.698, 0.9829], ["C", "4a", 0.1791, 0.1205, 0.2024], ["C", "4a", 0.2253, 0.1909, 0.3028], ["C", "4a", 0.2452, 0.5566, 0.7902], ["H", "4a", 0.0345, 0.1633, 0.8572], ["H", "4a", 0.0547, 0.0637, 0.8523], ["H", "4a", 0.0651, 0.513, 0.0375], ["H", "4a", 0.117, 0.753, 0.0558], ["H", "4a", 0.1669, 0.2409, 0.2374], ["H", "4a", 0.2198, 0.0015, 0.2144], ["Br", "4a", 0.0932, 0.3577, 0.7893], ["Cl", "4a", 0.1093, 0.8961, 0.736]], "relaxed_in": "r²SCAN+rVV10", "starting_structure": "a measured one from the Crystallography Open Database"}, "ground_state": {"method": "r²SCAN+rVV10", "program": "dft", "energy_above_hull_meV_per_atom": 147, "magnetic_order": "none"}, "notes_on_the_results": {"notes": ["Every transition is moved up by 0.78 eV, which makes the least direct gap 4.56 eV, as in HSE06. The band gap in HSE06 is 4.51 eV, and without phonons nothing is absorbed between the two.", "The transition across r²SCAN+rVV10's least direct gap, at the zone-boundary point k = (0, 0.5, 0.5), is allowed: its Kane energy 2|p|²/m is 1.97 eV, as a mean over polarisations (5.2 along a, 0.11 along b and 0.60 along c). Several states lie at each end, and the Kane energy is summed over those at one end. Another strong transition lies only 0.08 eV higher, and isn't counted.", "Some polarisation reaches 1 per μm at 4.56 eV, and at 4.71 eV all of them do, a spread of 0.15 eV. By axis, it is first reached at 4.56 eV along a, 4.71 eV along b and 4.56 eV along c.", "Up to 12 eV, the mean ε₂, smoothed by 0.1 eV, has peaks of 5.0 at 5.4 eV, 1.8 at 7.5 eV, 2.6 at 9.2 eV and 3.6 at 10.9 eV.", "The remaining notes are on the crystal's structure and ground state.", "Its volume ends 6% smaller than in the measured structure from which it began. The calculation leaves out thermal and zero-point expansion."]}, "run_times": {"this_property": ["HSE06 single point with band energies (60 atoms, 10 k-points, bands at 6 k-points): 71 s on 32 vCPUs (Intel Xeon).", "r²SCAN+rVV10 single point with independent-particle optics (60 atoms, 30 k-points, 258 bands, k·p interpolation between the k-points): 56 s on 16 vCPUs (AMD EPYC).", "r²SCAN+rVV10 single point with independent-particle optics (60 atoms, 30 k-points, 1 k-point for the optics, 97 empty bands): 48 s on 16 vCPUs (AMD EPYC).", "Together these used 66 vCPU-minutes."]}}